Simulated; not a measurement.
{"formula": "Rb2CdP2O7", "space_group": "P2_1/c", "property": "relaxed structure and formation energy", "method": {"name": "r²SCAN", "program": "dft", "known_error": "On oxides and halides in our tests, it missed measured formation enthalpies by 0.07 eV per atom and volumes by 1% on average. Its competing phases and elements may have used any of our builds. Put on one zero, their energies agreed within 0.13 meV per atom in nine of ten, but about one magnetic run in fifty ended in another state."}, "notes": ["A learned potential took the relaxation's first steps, and DFT finished it. No distortion of lower symmetry was looked for, except any that an order of spins or orbitals brings, so the crystal may be unstable against one.", "The hull is built from a list of measured and predicted phases of these elements, in the same method. Most of those were relaxed by a learned potential and then loosely by DFT, which in a few left the potential's cell as it was.", "A label such as Rb1 counts that element's sites, in the structure's order.", "The formation energy is relative to bcc Rb, hcp Cd, black P (measured enthalpies usually start from red P or else from white P, which lies higher) and O₂ molecules.", "Our list of phases has no other structure of this formula, so none was compared.", "The gap in r²SCAN is typically 20 to 30% too narrow, by our tests."], "structure": {"cell": {"a": 5.391, "b": 9.946, "c": 15.614, "beta": 92.59}, "sites": [["Rb", "4e", 0.2152, 0.1553, 0.0749], ["Rb", "4e", 0.2373, 0.0204, 0.389], ["Cd", "4e", 0.2397, 0.1142, 0.8126], ["P", "4e", 0.2607, 0.7249, 0.2733], ["P", "4e", 0.2549, 0.7451, 0.5873], ["O", "4e", 0.016, 0.7037, 0.7876], ["O", "4e", 0.0893, 0.6232, 0.6001], ["O", "4e", 0.162, 0.659, 0.0189], ["O", "4e", 0.2439, 0.6646, 0.1764], ["O", "4e", 0.294, 0.6017, 0.3303], ["O", "4e", 0.4798, 0.6795, 0.782], ["O", "4e", 0.4712, 0.2082, 0.9188]], "relaxed_in": "r²SCAN", "before_relaxation": {"source": "a calculated one from the Materials Project", "space_group": "P2_1/c", "cell": {"a": 5.478, "b": 10.064, "c": 15.917, "beta": 92.18}, "sites": [["Rb", "4e", 0.2225, 0.1549, 0.0757], ["Rb", "4e", 0.2393, 0.0217, 0.3894], ["Cd", "4e", 0.2421, 0.1125, 0.8134], ["P", "4e", 0.2552, 0.7263, 0.2705], ["P", "4e", 0.2552, 0.7432, 0.5861], ["O", "4e", 0.0103, 0.7039, 0.7848], ["O", "4e", 0.0838, 0.624, 0.597], ["O", "4e", 0.1744, 0.6589, 0.0181], ["O", "4e", 0.2428, 0.6662, 0.1744], ["O", "4e", 0.2873, 0.6042, 0.3275], ["O", "4e", 0.4719, 0.6778, 0.7804], ["O", "4e", 0.4744, 0.2022, 0.919]]}}, "values": {"formation_energy_eV_per_atom": -2.322, "energy_above_hull_meV_per_atom": 0, "cohesive_energy_eV_per_atom": 4.76, "band_gap_eV": 4.22, "gap_is_direct": false, "least_direct_gap_eV": 4.33, "density_g_per_cm3": 3.63, "volume_Å3_per_atom": 17.42, "magnetic_order": "none", "dimensions_of_bonding": 3, "is_polar": false, "nearest_neighbours_Å": {"P–O": 1.5, "Cd–O": 2.18, "Rb–O": 2.75}, "neighbours": {"Rb1": "8 O at 2.88 to 3.22 Å", "Rb2": "7 O at 2.75 to 3.34 Å [1 more O at 3.75 Å]", "Cd": "5 O at 2.18 to 2.29 Å", "P1 and P2": "4 O at 1.50 to 1.66 Å", "O1, O2, O5, O6 and O7": "1 P at 1.52 to 1.53 Å, 1 Cd at 2.18 to 2.29 Å (P–O–Cd 124 to 135°) and 2 Rb at 2.88 to 3.22 Å", "O3": "1 P at 1.50 Å and 3 Rb (1 at 2.75, 1 at 2.98 and 1 at 3.07 Å)", "O4": "2 P at 1.63 and 1.66 Å (125° apart) and 2 Rb at 3.10 and 3.34 Å"}, "shortest_distances_of_other_pairs_Å": {"Rb–P": 3.46, "Rb–Cd": 3.83}, "lowest_mixture_of_other_formulas": [{"formula": "Rb5P3O10", "space_group": "C2/c", "share_of_atoms": 0.583, "formation_energy_eV_per_atom": -2.433, "structure_is_by_analogy": true}, {"formula": "Cd3(PO4)2", "space_group": "P2_1/c", "share_of_atoms": 0.241, "formation_energy_eV_per_atom": -2.043, "structure_is_by_analogy": true}, {"formula": "RbCd6(P3O10)(P2O7)2", "space_group": "P2_1/m", "share_of_atoms": 0.176, "formation_energy_eV_per_atom": -2.177, "structure_is_by_analogy": true}], "energy_above_that_mixture_meV_per_atom": -28}, "notes_on_the_results": {"notes": ["Through its 5 O, Cd shares corners with 5 P. Through its 4 O, P1 shares corners with 3 Cd and 1 P (P–O–P 125°). Through its 4 O, P2 shares corners with 2 Cd and 1 P (P–O–P 125°). That count leaves out Rb.", "The relaxed crystal is itself among the listed phases, one from the Materials Project, and the Materials Project or the COD lists a sample in its space group.", "No moments survive from a start with parallel spins.", "The band gap is indirect, from the zone-boundary point k = (0.5, 0, 0) to Γ. The least direct gap lies at Γ. Here k is in the reciprocal axes of the conventional cell."]}, "run_times": {"relaxation_and_ground_state": ["The learned potential PET-MAD, first guess at the structure, which DFT may not use (48 atoms): 18 s on 4 vCPUs (AMD EPYC).", "r²SCAN single point, 2 runs (48 atoms): 19 s (48 k-points) and 22 s (16 k-points, spin-polarised) on 16 vCPUs (AMD EPYC).", "r²SCAN relaxation (48 atoms, 16 k-points, 6 steps): 27 s on 16 vCPUs (AMD EPYC).", "r²SCAN single point with band energies, 2 runs (48 atoms, 16 k-points): 24 s (bands at 25 k-points) and 33 s (bands at 46 k-points) on 16 vCPUs (AMD EPYC).", "Together these used 35 vCPU-minutes."]}}